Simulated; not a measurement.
{"formula": "CaLaAu2", "space_group": "P2_1/m", "property": "relaxed structure and formation energy", "method": {"name": "r²SCAN", "program": "our DFT code", "known_error": "On alloys and other crystals with few anions or none in our tests, it missed measured formation enthalpies by 0.05 eV per atom and volumes by 1.5% on average. Its competing phases and elements may have used any of our builds. Put on one zero, their energies agreed within 0.13 meV per atom in nine of ten, but about one magnetic run in fifty ended in another state."}, "notes": ["A learned potential took the relaxation's first steps, and DFT finished it. No distortion of lower symmetry was looked for, except any that an order of spins or orbitals brings, so the crystal may be unstable against one.", "The values with spin–orbit coupling rest on a further run, with no atom moved. All the others leave it out. In our tests on six compounds, our DFT code and VASP differed by 0.01 eV per atom on average in the coupling's effect on the formation energy.", "The hull is built from a list of measured and predicted phases of these elements, in the same method. Most of those were relaxed by a learned potential and then loosely by DFT, which in a few left the potential's cell as it was.", "In our tests the cohesive energies of 22 transition metals missed by 0.4 eV per atom on average, and a compound carries its elements' errors in proportion.", "The states at the Fermi level are averaged over about 0.1 eV.", "A label such as Au1 counts that element's sites, in the structure's order.", "The formation energy is relative to fcc Ca, double hcp La and fcc Au."], "caution": "Some of these results are doubtful; see the notes after them.", "structure": {"cell": {"a": 5.847, "b": 4.781, "c": 7.568, "beta": 90.87}, "sites": [["Ca", "2e", 0.1432, 0.25, 0.184], ["La", "2e", 0.354, 0.25, 0.6882], ["Au", "2e", 0.6472, 0.25, 0.0389], ["Au", "2e", 0.8491, 0.25, 0.537]], "relaxed_in": "r²SCAN", "before_relaxation": {"source": "a guess, made by putting other elements into another crystal's structure, and relaxing or resizing it with learned potentials", "space_group": "P2_1/m", "cell": {"a": 5.895, "b": 4.722, "c": 7.58, "beta": 91.06}, "sites": [["Ca", "2e", 0.1432, 0.25, 0.1824], ["La", "2e", 0.3534, 0.25, 0.6868], ["Au", "2e", 0.6469, 0.25, 0.0422], ["Au", "2e", 0.8462, 0.25, 0.5388]]}}, "values": {"formation_energy_eV_per_atom": -0.883, "energy_above_hull_meV_per_atom": 0, "cohesive_energy_eV_per_atom": 4.1, "band_gap_eV": 0.0, "states_at_fermi_level_per_eV_per_atom": 0.71, "unenhanced_sommerfeld_coefficient_mJ_per_K2_per_mol_of_atoms": 1.68, "density_g_per_cm3": 9.0, "volume_Å3_per_atom": 26.44, "magnetic_order": "none", "formation_energy_with_spin_orbit_eV_per_atom": -0.9, "band_gap_with_spin_orbit_eV": 0.0, "states_at_fermi_level_with_spin_orbit_per_eV_per_atom": 0.76, "dimensions_of_bonding": 3, "is_polar": false, "nearest_neighbours_Å": {"Au–Au": 3.0, "Ca–Au": 3.08, "La–Au": 3.13}, "neighbours": {"Ca": "7 Au at 3.08 to 3.20 Å", "La": "7 Au at 3.13 to 3.16 Å", "Au1": "2 Au at 3.00 Å, 4 Ca (1 at 3.08, 1 at 3.16 and 2 at 3.18 Å) and 3 La (1 at 3.14 and 2 at 3.16 Å)", "Au2": "2 Au at 3.03 Å, 4 La (1 at 3.13, 1 at 3.15 and 2 at 3.16 Å) and 3 Ca (2 at 3.19 and 1 at 3.20 Å)"}, "shortest_distances_of_other_pairs_Å": {"Ca–La": 3.9}, "lowest_mixture_of_other_formulas": [{"formula": "LaAu", "space_group": "Cmcm", "share_of_atoms": 0.5, "formation_energy_eV_per_atom": -0.9, "structure_is_from": "the Materials Project"}, {"formula": "CaAu", "space_group": "P2_1/m", "share_of_atoms": 0.5, "formation_energy_eV_per_atom": -0.853, "structure_is_by_analogy": true}], "energy_above_that_mixture_meV_per_atom": -6}, "notes_on_the_results": {"notes": ["Learned potentials relaxed some other structures of this formula and put them higher, and DFT didn't calculate them, so one may still be lower. The nearest is in space group Fm-3m, and is estimated to lie about 15 meV per atom higher.", "The relaxed crystal is itself among the listed phases, one built by analogy with a form of LaEuAu₂.", "No lower state came from starting with parallel or opposed spins."]}, "run_times": {"relaxation_and_ground_state": ["The learned potential PET-MAD, first guess at the structure, which DFT may not use (8 atoms): 10 s on 4 vCPUs (AMD EPYC).", "Our DFT code, r²SCAN single point, 8 runs (8 atoms): from 14 s (144 k-points, light settings) to 59 s (144 k-points, spin-polarised, light settings) on 4 vCPUs (Intel Xeon), summing to 4.5 min.", "Our DFT code, r²SCAN single point, 5 runs: from 8 s (8 atoms, 420 k-points) to 15 s (16 atoms, 72 k-points, spin-polarised, light settings) on 16 vCPUs (AMD EPYC), summing to 61 s.", "Our DFT code, r²SCAN relaxation (8 atoms, 180 k-points, 5 steps): 11 s on 16 vCPUs (AMD EPYC).", "Our DFT code, r²SCAN single point with band energies (8 atoms, 224 k-points, bands at 276 k-points): 9 s on 16 vCPUs (AMD EPYC).", "Our DFT code, r²SCAN single point with density of states (8 atoms, 90 k-points, 720-point k-mesh for the density of states): 8 s on 16 vCPUs (AMD EPYC).", "Our DFT code, r²SCAN+SOC single point with density of states (8 atoms, 90 k-points, 720-point k-mesh for the density of states): 24 s on 16 vCPUs (AMD EPYC).", "Together these used 49 vCPU-minutes."]}}